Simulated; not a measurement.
{"formula": "Y3CuO6", "space_group": "P-1", "property": "Seebeck coefficient against doping and temperature", "of": {"carriers": "electrons"}, "method": {"name": "Boltzmann equation at a constant relaxation time, on HSE06's bands with spin–orbit coupling, as our own script fitted them to its levels and r²SCAN's", "program": "The DFT code and BoltzTraP2 26.3.1"}, "notes": ["BoltzTraP2 interpolated the bands from 653 k-points that symmetry leaves distinct, and misses further points near the edges by about 1 meV.", "Each mass is that of one parabolic band with as many electrons and the same conductivity or Seebeck coefficient.", "While one sign of carrier conducts, the coefficient depends on how the relaxation time changes with energy, and not on its length. The second set of values has scattering in proportion to the density of states, which in doped crystals missed measurements by more, nearly always falling short, and sometimes had the wrong sign.", "The highest power factor is sought among the dopings of 10¹⁷ to 10²¹ per cm³ that give the coefficient the carriers' own sign, and leave the Fermi level within 0.5 eV of the gap.", "Doping only moves the Fermi level in the static crystal's bands, which is crude at 10²¹ per cm³. Phonon drag and polarons are left out, and whether the crystal can be so doped or so heated isn't calculated.", "The remaining notes are on the crystal's structure and ground state.", "In our tests on oxides and fluorides of Cu or Ag that is beyond divalent, the gap in r²SCAN was typically 45 to 65% narrower than HSE06's, which may itself be too wide."], "caution": "Some of these results are doubtful; see the notes after them.", "structure": {"cell": {"a": 3.579, "b": 5.394, "c": 6.826, "alpha": 91.11, "beta": 102.29, "gamma": 91.53}, "sites": [["Y", "1a", 0, 0, 0], ["Y", "2i", 0.3908, 0.468, 0.73], ["Cu", "1b", 0, 0, 0.5], ["O", "2i", 0.1236, 0.8049, 0.302], ["O", "2i", 0.1499, 0.2904, 0.388], ["O", "2i", 0.4798, 0.7428, 0.9788]], "relaxed_in": "r²SCAN", "starting_structure": "a calculated one from the Open Quantum Materials Database"}, "values": {"net_doping_per_cm3": [1e+18, 1e+19, 1e+20, 1e+21], "seebeck_coefficient_microvolt_per_K": {"300 K": [-632, -435, -242, -76], "600 K": [-710, -512, -314, -125], "900 K": [-747, -548, -350, -155]}, "seebeck_coefficient_with_scattering_by_density_of_states_microvolt_per_K": {"300 K": [-575, -378, -193, -63], "600 K": [-672, -474, -279, -100], "900 K": [-714, -515, -318, -125]}, "seebeck_coefficient_by_axis_microvolt_per_K": {"best conducting": {"300 K": [-635, -437, -245, -77], "600 K": [-712, -513, -316, -126], "900 K": [-748, -549, -351, -156]}, "second": {"300 K": [-640, -442, -249, -80], "600 K": [-714, -516, -318, -125], "900 K": [-745, -547, -348, -149]}, "third": {"300 K": [-585, -387, -192, -39], "600 K": [-667, -468, -273, -110], "900 K": [-734, -536, -340, -170]}}, "conductivity_over_relaxation_time_1e18_per_ohm_m_s": {"300 K": [0.013, 0.13, 1.3, 12], "600 K": [0.012, 0.12, 1.2, 11], "900 K": [0.01, 0.1, 1.0, 9.2]}, "conductivity_over_relaxation_time_by_axis_1e18_per_ohm_m_s": {"best conducting": {"300 K": [0.03, 0.3, 3.0, 27], "600 K": [0.027, 0.27, 2.7, 25], "900 K": [0.024, 0.24, 2.4, 21]}, "second": {"300 K": [0.007, 0.07, 0.7, 6.6], "600 K": [0.0065, 0.065, 0.65, 6.0], "900 K": [0.0057, 0.057, 0.57, 5.2]}, "third": {"300 K": [0.0026, 0.026, 0.23, 1.1], "600 K": [0.0016, 0.016, 0.15, 0.98], "900 K": [0.0012, 0.012, 0.11, 0.94]}}, "fermi_level_above_the_conduction_band_bottom_eV": {"300 K": [-0.12, -0.06, 0.0, 0.11], "600 K": [-0.31, -0.19, -0.06, 0.1], "900 K": [-0.51, -0.33, -0.15, 0.06]}, "conductivity_mass_in_electron_masses": {"300 K": [2.1, 2.1, 2.2, 2.5], "600 K": [2.4, 2.4, 2.4, 2.7], "900 K": [2.8, 2.8, 2.8, 3.1]}, "seebeck_mass_in_electron_masses": {"300 K": [2.9, 2.9, 3.0, 2.6], "600 K": [2.7, 2.7, 2.7, 2.4], "900 K": [2.4, 2.4, 2.3, 2.1]}, "highest_power_factor_over_relaxation_time_1e10_W_per_m_K2_s": {"300 K": 9.4, "600 K": 18, "900 K": 23}, "doping_at_that_power_factor_per_cm3": {"300 K": 3e+20, "600 K": 6e+20, "900 K": 7e+20}, "seebeck_coefficient_at_that_power_factor_microvolt_per_K": {"300 K": -152, "600 K": -171, "900 K": -184}, "gap_of_these_bands_eV": 2.26}, "ground_state": {"method": "r²SCAN", "program": "dft", "energy_above_hull_meV_per_atom": 20, "magnetic_order": "none"}, "notes_on_the_results": {"notes": ["The bands are r²SCAN's, corrected by a fit to HSE06's own levels at 75 k-points. Near the edges the fit misses a point that is left out of it by about 8 meV, on average.", "The bands have a gap of 2.26 eV, against a gap of 1.13 eV in r²SCAN with spin–orbit coupling.", "Within 0.3 eV of their bottom, the conduction bands have minima at the zone-boundary point k = (0, 0.5, 0) (one valley). Here k is in the reciprocal axes of the conventional cell. Valleys with a barrier of under 15 meV between them count as one.", "The values without an axis are for grains of all orientations side by side. In so low a symmetry the axes are the conductivity's principal ones, which are found anew at each doping and temperature. It can conduct under 5% as well along the third as it does at best, so the coefficient there is of little use."], "on_the_method": {"known_error": "In our only tests with gaps over 1 eV in r²SCAN, on three oxides and TiCoSb, whose gaps reach 2.2 eV, it fell short of all 14 measured coefficients, typically by a third."}}, "run_times": {"this_property": ["r²SCAN+SOC single point with band energies, 7 runs (10 atoms, 84 k-points): from 13 s (bands at 22 k-points) to 32 s (bands at 157 k-points) on 16 vCPUs (AMD EPYC), summing to 2.5 min.", "Gaussian-process model of a hybrid's correction to the bands, 4 runs: 3 to 5 s each on 4 vCPUs, summing to 16 s.", "HSE06+SOC single point with band energies, 3 runs (10 atoms, 36 k-points, light settings): from 65 s (bands at 17 k-points) to 85 s (bands at 21 k-points) on 16 vCPUs (AMD EPYC), summing to 3.8 min.", "BoltzTraP2, band interpolation and Boltzmann transport (10 atoms, 8 bands, 653 irreducible k-points): 11 s on 4 vCPUs (Intel Xeon).", "BoltzTraP2, band interpolation and search for valleys (10 atoms, 8 bands, 653 irreducible k-points): 7 s on 4 vCPUs (Intel Xeon).", "Together these used 1.7 vCPU-hours."]}}